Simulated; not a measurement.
{"formula": "MnSb2O4", "space_group": "P4_2/mbc", "property": "infrared spectrum", "method": {"name": "r²SCAN+U (U = 1.7 eV on Mn), from the harmonic vibrations at Γ and the Born charges, with those charges from Berry phases, and with the electronic permittivity in HSE06", "program": "dft", "known_error": "In our tests of r²SCAN on 200 measured infrared and Raman lines of 41 crystals, half of the frequencies were within 1.6% and nine in ten within 7%, soft ones worst, but no intensity was compared with a measurement; none of those tests was on a magnet."}, "notes": ["By symmetry, the optical modes are 5A1g + 7B1g + 5B2g + 9Eg, seen in Raman spectra alone; 4A2u + 12Eu, seen in infrared spectra alone; and 3A1u + 7A2g + 5B1u + 3B2u, seen in neither.", "Only a few kinds of bond are examined in naming a mode's motion, so it may also stretch others.", "The lines are at their harmonic, transverse frequencies. Stability away from Γ wasn't calculated. Intensities are areas, averaged over directions and for a mole of the formula as it's written. A relative one has the largest as 100, and is null where symmetry forbids the line. Brackets give the direction of the field that is absorbed. Only the main shares of the kinetic energy are given.", "The values leave out spin–orbit coupling.", "The remaining notes are on the crystal's structure and ground state.", "In our tests on oxides of divalent Mn or Ni, the gap in r²SCAN with a U was mostly too narrow, by up to 1.8 eV.", "r²SCAN+U can choose the wrong magnetic order, or give one to a crystal that really has none."], "caution": "Some of these results are doubtful; see the notes after them.", "structure": {"cell": {"a": 8.763, "c": 6.007}, "sites": [["Mn", "4d", 0, 0.5, 0.25], ["Sb", "8h", 0.1676, 0.18, 0], ["O", "8g", 0.18, 0.68, 0.25], ["O", "8h", 0.1438, 0.3999, 0]], "relaxed_in": "r²SCAN+U (U = 1.7 eV on Mn)", "starting_structure": "a calculated one from the Materials Project"}, "values": {"infrared_active_lines": 16, "strongest_line_cm-1": 541, "its_intensity_km_per_mol": 1506, "total_intensity_km_per_mol": 4998, "highest_polar_longitudinal_frequency_cm-1": 705, "lines": [{"frequency_cm-1": 49, "symmetry": "B1g", "relative_intensity": null, "raman_active": true, "kinetic_energy": "Sb 80%, O 20%"}, {"frequency_cm-1": 53, "symmetry": "Eg", "relative_intensity": null, "raman_active": true, "kinetic_energy": "Sb 89%"}, {"frequency_cm-1": 58, "symmetry": "B1u", "relative_intensity": null, "raman_active": false, "kinetic_energy": "Sb 69%, O 21%"}, {"frequency_cm-1": 73, "symmetry": "Eu (⊥ c)", "relative_intensity": 3, "raman_active": false, "kinetic_energy": "Sb 78%"}, {"frequency_cm-1": 78, "symmetry": "A2g", "relative_intensity": null, "raman_active": false, "kinetic_energy": "Sb 83%"}, {"frequency_cm-1": 84, "symmetry": "A2g", "relative_intensity": null, "raman_active": false, "kinetic_energy": "Sb 82%, O 18%"}, {"frequency_cm-1": 88, "symmetry": "B1u", "relative_intensity": null, "raman_active": false, "kinetic_energy": "O 40%, Mn 37%, Sb 24%"}, {"frequency_cm-1": 94, "symmetry": "Eu (⊥ c)", "relative_intensity": 0, "raman_active": false, "kinetic_energy": "Sb 70%, Mn 15%"}, {"frequency_cm-1": 95, "symmetry": "A2u (∥ c)", "relative_intensity": 3, "raman_active": false, "kinetic_energy": "O 40%, Mn 36%, Sb 24%"}, {"frequency_cm-1": 104, "symmetry": "A1g", "relative_intensity": null, "raman_active": true, "kinetic_energy": "Sb 85%, O 15%"}, {"frequency_cm-1": 110, "symmetry": "B2g", "relative_intensity": null, "raman_active": true, "kinetic_energy": "Sb 82%, O 18%"}, {"frequency_cm-1": 117, "symmetry": "Eg", "relative_intensity": null, "raman_active": true, "kinetic_energy": "O 52%, Mn 28%, Sb 21%"}, {"frequency_cm-1": 123, "symmetry": "B1g", "relative_intensity": null, "raman_active": true, "kinetic_energy": "Sb 93%"}, {"frequency_cm-1": 128, "symmetry": "Eg", "relative_intensity": null, "raman_active": true, "kinetic_energy": "O 48%, Mn 35%, Sb 16%"}, {"frequency_cm-1": 133, "symmetry": "Eu (⊥ c)", "relative_intensity": 0, "raman_active": false, "kinetic_energy": "Sb 65%, O 31%"}, {"frequency_cm-1": 150, "symmetry": "B1u", "relative_intensity": null, "raman_active": false, "kinetic_energy": "O 69%, Mn 31%"}, {"frequency_cm-1": 153, "symmetry": "A1g", "relative_intensity": null, "raman_active": true, "kinetic_energy": "Sb 70%, O 30%"}, {"frequency_cm-1": 164, "symmetry": "A2u (∥ c)", "relative_intensity": 3, "raman_active": false, "kinetic_energy": "O 72%, Mn 27%"}, {"frequency_cm-1": 164, "symmetry": "Eu (⊥ c)", "relative_intensity": 0, "raman_active": false, "kinetic_energy": "Mn 40%, O 39%, Sb 21%"}, {"frequency_cm-1": 169, "symmetry": "B2g", "relative_intensity": null, "raman_active": true, "kinetic_energy": "Sb 83%, O 17%"}, {"frequency_cm-1": 175, "symmetry": "Eg", "relative_intensity": null, "raman_active": true, "kinetic_energy": "Mn 86%"}, {"frequency_cm-1": 176, "symmetry": "A2g", "relative_intensity": null, "raman_active": false, "kinetic_energy": "O 74%, Mn 24%"}, {"frequency_cm-1": 180, "symmetry": "A1u", "relative_intensity": null, "raman_active": false, "kinetic_energy": "Sb 85%, O 15%"}, {"frequency_cm-1": 192, "symmetry": "B2u", "relative_intensity": null, "raman_active": false, "kinetic_energy": "Sb 92%"}, {"frequency_cm-1": 203, "symmetry": "B1g", "relative_intensity": null, "raman_active": true, "kinetic_energy": "O 51%, Mn 49%"}, {"frequency_cm-1": 220, "symmetry": "Eg", "relative_intensity": null, "raman_active": true, "kinetic_energy": "Sb 53%, Mn 42%"}, {"frequency_cm-1": 224, "symmetry": "Eu (⊥ c)", "relative_intensity": 4, "raman_active": false, "kinetic_energy": "Mn 61%, Sb 33%"}, {"frequency_cm-1": 238, "symmetry": "Eu (⊥ c)", "relative_intensity": 2, "raman_active": false, "kinetic_energy": "O 75%, Mn 21%"}, {"frequency_cm-1": 247, "symmetry": "B1g", "relative_intensity": null, "raman_active": true, "kinetic_energy": "O 74%, Mn 20%"}, {"frequency_cm-1": 276, "symmetry": "A2g", "relative_intensity": null, "raman_active": false, "kinetic_energy": "Mn 58%, O 33%"}, {"frequency_cm-1": 277, "symmetry": "Eg", "relative_intensity": null, "raman_active": true, "kinetic_energy": "O 98%"}, {"frequency_cm-1": 290, "symmetry": "A1g", "relative_intensity": null, "raman_active": true, "kinetic_energy": "O 72%, Sb 28%"}, {"frequency_cm-1": 320, "symmetry": "A2u (∥ c)", "relative_intensity": 32, "raman_active": false, "kinetic_energy": "O 78%, Mn 22%"}, {"frequency_cm-1": 321, "symmetry": "B1u", "relative_intensity": null, "raman_active": false, "kinetic_energy": "O 78%, Mn 22%"}, {"frequency_cm-1": 321, "symmetry": "Eu (⊥ c)", "relative_intensity": 46, "raman_active": false, "kinetic_energy": "O 83%"}, {"frequency_cm-1": 332, "symmetry": "Eu (⊥ c)", "relative_intensity": 2, "raman_active": false, "kinetic_energy": "O 53%, Mn 27%, Sb 20%"}, {"frequency_cm-1": 339, "symmetry": "B1g", "relative_intensity": null, "raman_active": true, "kinetic_energy": "O 60%, Mn 30%"}, {"frequency_cm-1": 342, "symmetry": "B2g", "relative_intensity": null, "raman_active": true, "kinetic_energy": "O 82%, Sb 18%"}, {"frequency_cm-1": 361, "symmetry": "A1u", "relative_intensity": null, "raman_active": false, "kinetic_energy": "O 87%"}, {"frequency_cm-1": 376, "symmetry": "A2g", "relative_intensity": null, "raman_active": false, "kinetic_energy": "O 80%"}, {"frequency_cm-1": 391, "symmetry": "Eg", "relative_intensity": null, "raman_active": true, "kinetic_energy": "O 88%"}, {"frequency_cm-1": 414, "symmetry": "B2u", "relative_intensity": null, "raman_active": false, "kinetic_energy": "O 100%"}, {"frequency_cm-1": 453, "symmetry": "A1g", "relative_intensity": null, "raman_active": true, "kinetic_energy": "O 89%", "motion": "stretches Sb–O"}, {"frequency_cm-1": 457, "symmetry": "Eg", "relative_intensity": null, "raman_active": true, "kinetic_energy": "O 95%"}, {"frequency_cm-1": 466, "symmetry": "B2u", "relative_intensity": null, "raman_active": false, "kinetic_energy": "O 92%"}, {"frequency_cm-1": 476, "symmetry": "Eu (⊥ c)", "relative_intensity": 52, "raman_active": false, "kinetic_energy": "O 88%"}, {"frequency_cm-1": 488, "symmetry": "A1u", "relative_intensity": null, "raman_active": false, "kinetic_energy": "O 98%"}, {"frequency_cm-1": 511, "symmetry": "B2g", "relative_intensity": null, "raman_active": true, "kinetic_energy": "O 92%"}, {"frequency_cm-1": 540, "symmetry": "Eg", "relative_intensity": null, "raman_active": true, "kinetic_energy": "O 93%", "motion": "stretches Sb–O"}, {"frequency_cm-1": 540, "symmetry": "B1u", "relative_intensity": null, "raman_active": false, "kinetic_energy": "O 93%", "motion": "stretches Sb–O"}, {"frequency_cm-1": 541, "symmetry": "A2u (∥ c)", "relative_intensity": 100, "raman_active": false, "kinetic_energy": "O 93%", "motion": "stretches Sb–O"}, {"frequency_cm-1": 577, "symmetry": "A2g", "relative_intensity": null, "raman_active": false, "kinetic_energy": "O 92%", "motion": "stretches Sb–O"}, {"frequency_cm-1": 578, "symmetry": "Eu (⊥ c)", "relative_intensity": 0, "raman_active": false, "kinetic_energy": "O 93%", "motion": "stretches Sb–O"}, {"frequency_cm-1": 612, "symmetry": "B1g", "relative_intensity": null, "raman_active": true, "kinetic_energy": "O 94%", "motion": "stretches Sb–O"}, {"frequency_cm-1": 622, "symmetry": "Eu (⊥ c)", "relative_intensity": 79, "raman_active": false, "kinetic_energy": "O 92%", "motion": "stretches Sb–O"}, {"frequency_cm-1": 657, "symmetry": "A1g", "relative_intensity": null, "raman_active": true, "kinetic_energy": "O 94%", "motion": "stretches Sb–O"}, {"frequency_cm-1": 670, "symmetry": "B1g", "relative_intensity": null, "raman_active": true, "kinetic_energy": "O 93%", "motion": "stretches Sb–O"}, {"frequency_cm-1": 688, "symmetry": "Eu (⊥ c)", "relative_intensity": 5, "raman_active": false, "kinetic_energy": "O 93%", "motion": "stretches Sb–O"}, {"frequency_cm-1": 705, "symmetry": "B2g", "relative_intensity": null, "raman_active": true, "kinetic_energy": "O 91%", "motion": "stretches Sb–O"}, {"frequency_cm-1": 722, "symmetry": "A2g", "relative_intensity": null, "raman_active": false, "kinetic_energy": "O 93%", "motion": "stretches Sb–O"}]}, "ground_state": {"method": "r²SCAN+U", "program": "dft", "energy_above_hull_meV_per_atom": 0, "magnetic_order": "antiferromagnetic"}, "notes_on_the_results": {"notes": ["The field's k-mesh was a little too coarse. So HSE06's response is corrected by half of the change that PBEsol+U shows from that mesh to a converged one, since HSE06's electronic permittivity changed by about that share in our tests. Uncorrected, the mean electronic permittivity is 4.15. In our tests HSE06's electronic permittivity was 5% below the measured one in MnO, and 7 to 25% below PBEsol+U's in four oxides.", "The Born charges, as means over directions and each element's atoms, are 2.54 for Mn, 3.06 for Sb and −2.17 for O. A line's dipole needn't follow from the mean Born charges, since their principal values run from 2.09 to 3.59 for Sb and from −3.63 to −0.94 for O."]}, "run_times": {"this_property": ["r²SCAN+U finite-difference Γ-point phonons with their ground state (28 atoms, 45 k-points, spin-polarised): 18 min on 16 vCPUs (AMD EPYC).", "r²SCAN+U single point with Berry-phase polarisation, 14 runs (28 atoms, 80 k-points, spin-polarised): 3.0 to 4.9 min each on 16 vCPUs (AMD EPYC), summing to 57 min.", "HSE06 single point (28 atoms, 8 k-points, spin-polarised): 68 s on 16 vCPUs (AMD EPYC).", "HSE06 DFPT permittivity and Born charges with their ground state (28 atoms, 8 k-points, spin-polarised): 17 min on 32 vCPUs (AMD EPYC).", "PBEsol+U single point (28 atoms, 24 k-points, spin-polarised): 31 s on 4 vCPUs (AMD EPYC).", "PBEsol+U single point (28 atoms, 90 k-points, spin-polarised): 30 s on 16 vCPUs (AMD EPYC).", "PBEsol+U single point with band energies, 2 runs (28 atoms, 90 k-points, spin-polarised): 51 s (bands at 22 k-points) and 66 s (bands at 59 k-points) on 16 vCPUs.", "PBEsol+U DFPT permittivity and Born charges with their ground state, 2 runs (28 atoms, spin-polarised): 2.1 min (8 k-points) and 4.8 min (45 k-points, 96-point k-mesh for the field's response in a reduced basis) on 16 vCPUs (AMD EPYC).", "Together these used 32 vCPU-hours."]}}